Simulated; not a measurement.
{"formula": "K2NaVOF5", "space_group": "I4mm", "property": "orbital make-up of the electronic states", "method": {"name": "r²SCAN+U (U = 1 eV on V), with Löwdin's projections of the states", "program": "our DFT code", "known_error": "In our tests on eleven compounds of Cr to Ni, VASP's U, which acts on other orbitals than our DFT code's, gave the d states 1 to 9 points more of the valence edge, in one made the lowest empty state another band's, and moved the d states' centre up by up to 0.4 eV and the anion's p down by up to 0.6 in the five where those were compared, while another choice of orbitals often changes a share by 10 to 60% of itself."}, "notes": ["Our DFT code projects the states on free atoms' orbitals, made orthogonal by Löwdin's method, and our own script averages over energy, so counts and shares are approximate.", "A shell's centre is the mean energy of the middle 80% of its filled states, over all its element's atoms, and its marks are the means around their 10% and 90% points. Its count includes its share of the bonds, so a formally empty shell has one too.", "What a shell has below the lowest energy that is counted, as in the 2s bands of N, O and F, is left out, so its count can be short.", "Energies are from the valence-band top, and states are counted down to −12 eV, or −17 for K 3p. A shell may have gaps between its marks, so its centre is a mean and needn't be a level. Weight in a distant band can pull a mark far out, and the centre too.", "The U lowers the filled states of the shell that it acts on and raises the empty ones, so these figures depend on its size.", "The shares of the highest filled and the lowest empty state are means over any states that are degenerate with them. Those within 0.3 eV can differ, since a flatter band nearby can outweigh that state.", "The rest of the states lies in shells that aren't named, such as most elements' outer s, or in no orbital, as between the atoms. Most metals' empty p shells aren't projected on, so their neighbours' counts and shares take in part of that weight.", "The remaining notes are on the crystal's structure and ground state.", "In our tests on five chlorides and bromides, the gap in r²SCAN with a U was up to 1.5 eV too narrow. We have tested no fluoride, whose gap may be several eV too narrow.", "r²SCAN+U can choose the wrong magnetic order, or give one to a crystal that really has none.", "A U can give moments to a compound with one d electron that really has none, as it does the metal SrVO₃, and VO₂, whose ions really pair."], "caution": "The crystal's structure or ground state is in some doubt; see the notes after the results.", "structure": {"cell": {"a": 5.858, "c": 8.193}, "sites": [["K", "4b", 0, 0.5, 0], ["Na", "2a", 0, 0, 0.2477], ["V", "2a", 0, 0, 0.7634], ["O", "2a", 0, 0, 0.9635], ["F", "2a", 0, 0, 0.5171], ["F", "8c", 0.2321, 0.2321, 0.7375]], "relaxed_in": "r²SCAN+U (U = 1 eV on V)", "starting_structure": "a calculated one from the Materials Project"}, "values": {"filled_shells": {"K 3p": {"electrons_per_atom": 6.0, "centre_eV": -12.44, "lower_mark_eV": -12.5, "upper_mark_eV": -12.4}, "V 3d": {"electrons_per_atom": 2.9, "centre_eV": -3.5, "lower_mark_eV": -5.4, "upper_mark_eV": -0.1}, "O 2p": {"electrons_per_atom": 4.7, "centre_eV": -3.09, "lower_mark_eV": -4.8, "upper_mark_eV": -2.5}, "F 2p": {"electrons_per_atom": 5.7, "centre_eV": -4.19, "lower_mark_eV": -5.4, "upper_mark_eV": -3.0}}, "shares_within_0.3_eV_of_the_valence_band_top_percent": {"V 3d": 78, "F 2p": 20, "the rest": 2}, "shares_within_0.3_eV_of_the_conduction_band_bottom_percent": {"V 3d": 71, "O 2p": 20, "F 2p": 6, "the rest": 4}, "shares_of_the_highest_filled_state_percent": {"V 3d": 77, "F 2p": 22, "the rest": 1}, "shares_of_the_lowest_empty_state_percent": {"V 3d": 72, "O 2p": 19, "F 2p": 4, "the rest": 5}, "other_spins_edge_below_the_valence_band_top_eV": 2.41, "other_spins_edge_above_the_conduction_band_bottom_eV": 0.78, "top_and_bottom_have_opposite_spins": false}, "ground_state": {"method": "r²SCAN+U", "program": "our DFT code", "energy_above_hull_meV_per_atom": 0, "magnetic_order": "ferromagnetic", "kind_of_order_is_decided_in_this_method": false}, "notes_on_the_results": {"notes": ["The highest energy at which K 3p holds most of the states is −12.31 eV, and the next band begins 6.35 eV above that.", "The remaining notes are on the crystal's structure and ground state.", "The magnetic order is undecided, since the lowest states are too close to rank with confidence.", "The gap depends on the order: in r²SCAN+U and on the same k-points, another state, with opposed spins and no net moment, has a gap that is 0.10 eV wider.", "The electrons with a U may settle in several states, and this is the lowest that a search found in this cell."]}, "run_times": {"this_property": ["Our DFT code, r²SCAN+U single point with density of states (10 atoms, 6×6×6 k-mesh, 14×14×14 k-mesh for the density of states, spin-polarised): 27 s on 16 vCPUs (AMD EPYC)."]}}